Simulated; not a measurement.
{"material": "amorphous Zr₃₂B₂₉Ti₂₄Ni₁₅", "family": "amorphous metals", "design": {"base": "Zr", "second": "Ni", "second_percent": 15, "third": "Ti", "third_percent": 24, "fourth": "B", "fourth_percent": 29}, "nominal_atomic_percent": {"B": 29.0, "Ni": 15.0, "Ti": 24.0, "Zr": 32.0}, "method": "One cell of this glass, which learned potentials quenched from the melt and DFT then relaxed. One cell's values scatter about the glass's. So fast a quench leaves more disorder than a real glass has, and the composition may really crystallise or unmix. VASP then calculated the cells in r²SCAN at one k-point, without spin. A cell counts as relaxed if no force is over 0.15 eV/Å. For the moduli, our DFT code relaxed the atoms of this cell further, to a tolerance of 0.01 eV/Å, in r²SCAN at one k-point, at VASP's volume and with spin treated as in VASP. No atom moved by more than 0.05 Å. Our DFT code then relaxed the atoms again under each of six strains, at ±1%. A cell gives no moduli if an atom then moves by over 0.15 Å. One k-point is coarse for a metal, so a finer mesh could move the moduli either way. The moduli are Voigt's averages, an upper bound. Neighbours are counted within the mean of their solid-angle shells (but within 0.4 Å of the sum of their covalent radii for a pair of B or P with B, Si, P or Ge), and their means are over the atoms. The mean bond length averages each kind of bond's median. The formation energy is from the elements' crystals and molecules, whose runs had their own cutoff and k-meshes, with no correction.", "check_against_measurements": {"summary": "Against measurements on amorphous metals, this method's mean error, and its root-mean-square error in a change, were: density 3% high and 9% (31 cases); Young's modulus 9% low and 17% (58 cases, and 2 with no value). Over amorphous materials of all sorts, they were 1% high and 2% for 50 bond lengths, and 1% high and 13% for 53 coordination numbers. No formation energy or thermal conductivity was compared. Magnetisations were compared almost only for alloys rich in Fe, Co and Ni. The spins start parallel, so a dilute alloy can keep a moment here and really be no ferromagnet, as Co₄₅Y₅₅ did, with 0.12 T. Moduli for which DFT relaxed the atoms under strain, as here, weren't compared with measurements. In those that were, a learned potential proposed how the atoms shift, which relaxes them less fully, and so gives stiffer values. So this record's method is probably further below measured moduli, on average, than that comparison shows.", "properties": {"density": {"bar": "missed, with an error in a change of 9%, against a bar of 5.5% and 80% for predicting no change", "least_change_taken_as_resolved": "10%"}, "Young's modulus": {"bar": "unchecked", "least_change_taken_as_resolved": "22%"}}}, "atoms_in_the_cell": {"B": 30, "Ni": 15, "Ti": 25, "Zr": 33}, "density_g_per_cm3": 5.951, "youngs_modulus_gpa": 125.242, "mean_coordination": 11.32, "mean_bond_length_angstrom": 2.718, "formation_energy_ev_per_atom": -0.323, "bulk_modulus_gpa": 135.819, "shear_modulus_gpa": 46.513, "failures": [], "structure_from_the_learned_potential": {"cubic_cell_side_angstrom": 11.486, "positions_angstrom": {"B": [[8.484, 4.324, 4.497], [6.547, 9.28, 2.735], [10.702, 5.257, 3.228], [3.096, 1.733, 9.954], [9.73, 5.651, 10.489], [10.953, 6.408, 6.739], [2.076, 0.381, 10.68], [7.302, 11.399, 6.862], [0.411, 4.048, 3.399], [6.718, 4.731, 9.525], [3.014, 6.017, 9.956], [6.881, 7.635, 11.476], [3.803, 4.658, 7.244], [2.193, 10.347, 9.753], [7.37, 8.837, 1.193], [0.773, 10.785, 5.351], [1.148, 8.985, 10.09], [8.266, 3.243, 1.148], [6.687, 11.433, 8.53], [7.717, 1.95, 2.156], [9.369, 6.748, 7.241], [4.519, 11.299, 1.441], [6.968, 0.911, 10.081], [3.411, 8.251, 7.474], [3.682, 1.131, 8.35], [9.502, 3.083, 7.575], [1.786, 4.77, 9.512], [5.274, 10.549, 2.852], [5.28, 4.876, 1.165], [3.521, 4.734, 8.95]], "Ni": [[4.539, 10.98, 4.992], [1.805, 0.566, 8.707], [0.043, 8.944, 0.451], [4.811, 8.804, 3.81], [8.778, 5.501, 2.646], [1.747, 8.144, 2.149], [1.31, 3.059, 1.768], [3.622, 1.866, 4.644], [7.267, 6.974, 6.785], [3.484, 10.453, 7.864], [3.444, 6.264, 0.797], [1.428, 5.489, 2.181], [5.692, 8.323, 9.868], [6.833, 5.46, 4.745], [10.943, 7.155, 2.419]], "Ti": [[5.012, 6.333, 8.211], [9.251, 6.437, 4.923], [5.231, 5.946, 10.731], [3.306, 8.302, 9.728], [5.484, 1.367, 3.238], [3.419, 6.944, 3.048], [7.578, 5.163, 0.274], [9.699, 3.028, 2.97], [9.063, 1.335, 0.169], [9.875, 11.168, 5.433], [6.969, 10.761, 4.645], [2.346, 3.048, 8.052], [6.798, 3.895, 2.872], [0.162, 9.811, 3.177], [3.096, 1.472, 0.863], [9.291, 0.314, 2.954], [6.793, 8.07, 4.863], [1.216, 9.686, 7.767], [3.098, 3.939, 11.123], [5.189, 3.588, 5.546], [2.453, 0.552, 6.267], [5.352, 0.978, 6.71], [9.626, 10.229, 0.93], [8.518, 3.509, 9.94], [2.23, 10.044, 0.468]], "Zr": [[7.676, 4.431, 7.129], [7.707, 9.859, 10.264], [2.834, 11.098, 3.138], [9.291, 7.403, 0.509], [5.63, 9.378, 7.355], [8.052, 2.037, 5.229], [5.973, 2.629, 0.351], [10.677, 4.086, 5.606], [8.77, 1.029, 8.428], [11.155, 10.887, 9.948], [7.884, 6.748, 9.294], [2.283, 3.988, 5.272], [10.689, 7.853, 9.064], [2.662, 9.046, 5.33], [1.898, 6.377, 7.642], [6.351, 6.763, 2.296], [8.898, 8.842, 3.273], [0.841, 6.552, 4.533], [11.347, 1.486, 7.21], [4.65, 11.251, 10.172], [4.846, 8.893, 0.944], [1.02, 6.572, 11.194], [3.727, 3.934, 2.652], [10.929, 8.653, 5.852], [0.605, 2.42, 10.284], [10.866, 4.77, 8.578], [6.934, 11.261, 1.273], [0.554, 1.549, 4.121], [0.255, 0.713, 1.248], [10.63, 4.357, 0.81], [5.276, 2.904, 8.9], [8.596, 9.339, 7.349], [4.439, 6.439, 5.602]]}}, "structure_relaxed_by_dft": {"cubic_cell_side_angstrom": 11.472, "positions_angstrom": {"B": [[8.455, 4.317, 4.55], [6.565, 9.328, 2.7], [10.652, 5.254, 3.227], [3.04, 1.73, 9.921], [9.794, 5.64, 10.535], [10.931, 6.417, 6.686], [2.038, 0.383, 10.711], [7.228, 11.391, 6.879], [0.395, 4.074, 3.425], [6.734, 4.654, 9.595], [3.025, 5.989, 9.92], [6.905, 7.622, 11.422], [3.764, 4.631, 7.192], [2.149, 10.319, 9.843], [7.379, 8.86, 1.14], [0.804, 10.814, 5.238], [1.151, 8.961, 10.208], [8.333, 3.215, 0.993], [6.584, 11.436, 8.502], [7.667, 1.953, 1.938], [9.353, 6.8, 7.275], [4.431, 11.218, 1.406], [6.817, 0.826, 10.061], [3.373, 8.268, 7.48], [3.615, 1.135, 8.32], [9.487, 3.003, 7.524], [1.742, 4.772, 9.478], [5.252, 10.54, 2.812], [5.431, 4.883, 1.176], [3.452, 4.699, 8.884]], "Ni": [[4.518, 10.941, 4.975], [1.753, 0.489, 8.684], [0.057, 8.92, 0.52], [4.804, 8.786, 3.77], [8.751, 5.68, 2.786], [1.812, 8.072, 2.177], [1.424, 2.979, 1.919], [3.651, 1.881, 4.654], [7.232, 7.103, 6.869], [3.438, 10.418, 7.884], [3.498, 6.226, 0.806], [1.489, 5.424, 2.2], [5.684, 8.28, 9.76], [6.81, 5.5, 4.712], [10.975, 7.153, 2.385]], "Ti": [[4.966, 6.319, 8.198], [9.233, 6.461, 5.032], [5.259, 5.94, 10.728], [3.28, 8.249, 9.764], [5.582, 1.422, 3.2], [3.49, 6.816, 3.075], [7.659, 5.208, 0.323], [9.611, 3.081, 2.975], [9.121, 1.281, 0.141], [9.856, 11.141, 5.181], [6.878, 10.819, 4.633], [2.263, 3.029, 8.018], [6.88, 3.926, 2.816], [0.207, 9.75, 3.184], [3.175, 1.491, 0.841], [9.063, 0.372, 2.928], [6.757, 8.08, 4.853], [1.291, 9.547, 7.851], [3.0, 3.92, 11.097], [5.216, 3.618, 5.459], [2.486, 0.522, 6.252], [5.286, 0.981, 6.699], [9.597, 10.196, 0.941], [8.618, 3.537, 10.007], [2.234, 10.045, 0.593]], "Zr": [[7.696, 4.485, 7.151], [7.651, 9.833, 10.231], [2.831, 11.257, 3.187], [9.335, 7.432, 0.492], [5.595, 9.382, 7.292], [8.057, 2.037, 5.446], [6.036, 2.724, 0.21], [10.673, 4.066, 5.611], [8.681, 1.057, 8.543], [11.073, 10.806, 9.956], [7.925, 6.698, 9.306], [2.296, 3.974, 5.187], [10.742, 7.795, 9.073], [2.639, 9.001, 5.255], [1.859, 6.383, 7.622], [6.377, 6.805, 2.281], [8.903, 8.845, 3.3], [0.82, 6.542, 4.494], [11.277, 1.338, 7.21], [4.577, 11.221, 10.137], [4.86, 8.833, 0.893], [1.056, 6.544, 11.202], [3.873, 3.87, 2.619], [11.0, 8.742, 5.897], [0.531, 2.358, 10.227], [10.844, 4.739, 8.542], [6.823, 11.269, 1.15], [0.489, 1.589, 4.089], [0.246, 0.7, 1.289], [10.682, 4.327, 0.886], [5.248, 2.88, 8.839], [8.691, 9.437, 7.346], [4.401, 6.451, 5.636]]}}, "run_times": ["tight r²SCAN relaxation in our DFT code, 6 runs (97 to 103 atoms): 33 to 93 s each on 16 vCPUs (AMD EPYC).", "r²SCAN relaxations in our DFT code at a strain of each sign, 23 runs (97 to 103 atoms): 62 to 271 s each on 16 vCPUs (AMD EPYC, Intel Xeon)."]}